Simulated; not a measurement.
{"formula": "Sr3Fe2O5Cl2", "space_group": "I4/mmm", "property": "electronic permittivity and Born charges", "method": {"name": "HSE06 perturbation theory, with the ions held, on the structure from r²SCAN+U (U = 2.5 eV on Fe), in its magnetic order and averaged over that order's domains", "program": "dft", "known_error": "In our tests of HSE06 on 15 magnetic insulators, beside four in which it gave no value or didn't finish, the electronic permittivity was typically 6% from the measured one, and no crystal's mean error was much over 10%, except in two compounds of Eu, whose values were 20 and 51% too high."}, "notes": ["The indices and the reflectance, at normal incidence, hold well below the gap and above the vibrations, and the polarisability is by Clausius and Mossotti's relation. A single permittivity is a mean over directions, and the single index and the reflectance follow from the mean electronic permittivity. The principal indices are listed lowest first, and the birefringence is their spread.", "Tensors have x along a and y in the plane of a and b, and a Born tensor is that of the atom at its site's listed position, with a row for each direction of the field. An element's sites are numbered in the structure's order.", "The structure's stability wasn't tested in HSE06.", "The remaining notes are on the crystal's structure and ground state.", "In our tests on oxides, the gap in r²SCAN with a U missed measured ones by 0.5 eV on average, and was about as often too wide as too narrow.", "r²SCAN+U can choose the wrong magnetic order, or give one to a crystal that really has none."], "structure": {"cell": {"a": 3.953, "c": 23.923}, "sites": [["Sr", "2a", 0, 0, 0], ["Sr", "4e", 0, 0, 0.1559], ["Fe", "4e", 0, 0, 0.4215], ["O", "2b", 0, 0, 0.5], ["O", "8g", 0, 0.5, 0.0894], ["Cl", "4e", 0, 0, 0.2959]], "relaxed_in": "r²SCAN+U (U = 2.5 eV on Fe)", "starting_structure": "a measured one from the Crystallography Open Database"}, "values": {"electronic_permittivity": 4.08, "refractive_index": 2.02, "principal_refractive_indices": [1.947, 2.054, 2.054], "birefringence": 0.106, "reflectance_below_the_gap": 0.114, "electronic_polarisability_Å3_per_formula_unit": 22.6, "electronic_permittivity_tensor": [[4.22, 0, 0], [0, 4.22, 0], [0, 0, 3.79]], "born_charges_e": [{"site": "Sr1", "mean": 2.38, "tensor": [[2.54, 0, 0], [0, 2.54, 0], [0, 0, 2.06]]}, {"site": "Sr2", "mean": 2.51, "tensor": [[2.43, 0, 0], [0, 2.43, 0], [0, 0, 2.67]]}, {"site": "Fe", "mean": 3.73, "tensor": [[4.26, 0, 0], [0, 4.26, 0], [0, 0, 2.68]]}, {"site": "O1", "mean": -2.05, "tensor": [[-1.66, 0, 0], [0, -1.66, 0], [0, 0, -2.81]]}, {"site": "O2", "mean": -2.53, "tensor": [[-3.83, 0, 0], [0, -2.08, 0], [0, 0, -1.68]]}, {"site": "Cl", "mean": -1.35, "tensor": [[-1.22, 0, 0], [0, -1.22, 0], [0, 0, -1.61]]}]}, "ground_state": {"method": "r²SCAN+U", "program": "dft", "energy_above_hull_meV_per_atom": 0, "magnetic_order": "antiferromagnetic"}, "run_times": {"this_property": ["HSE06 single point (24 atoms, 24 k-points, spin-polarised): 58 s on 16 vCPUs (AMD EPYC).", "HSE06 DFPT permittivity and Born charges with their ground state (24 atoms, 24 k-points, further k-points of its own for the field's response, spin-polarised): 6.4 min on 32 vCPUs (AMD EPYC).", "Together these used 3.7 vCPU-hours."]}}